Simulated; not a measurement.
{"material": "amorphous SiO₂/largely crystalline HfO₂ with an oxide layer of 75% Zr and 25% La", "family": "dipole layers between amorphous silica and largely crystalline hafnia", "design": {"dopant": "La", "codopant": "Zr", "share": 75}, "added_cations_1e14_per_cm2": {"La": 1.81, "Zr": 5.44}, "method": "Learned potentials made this structure. NEP89 quenched the two films, and PET-MAD relaxed them, and then, with every mass set to 25 u, melted the middle of the stack at 5000 K, held it at 3200 K for 4.5 ps, cooled it to 1400 K in 9 ps and then to 100 K, and relaxed it. r²SCAN at 500 eV (PAW, Γ point, dipole correction) then relaxed it for up to 12 steps, towards 0.12 eV/Å. Atoms tagged 0 stayed where the potentials put them, and those tagged 2 moved as one body. The undoped stacks' and crystalline oxides' values were calculated beforehand in the DFT code, with the same PAW files. A threshold shift is the vacuum step of a blank, which is the same stack with a layer of HfO₂, less this stack's.", "check_against_measurements": "This method missed its check: for six elements, differences between mean shifts were 0.32 V off, where 0.25 was allowed and predicting no change gives 0.44. That supports a large change's direction, and not its size. The other quantities are unchecked. No measured shift was compared for Zr.", "limits": "There is no silicon channel, gate metal or fixed charge, and the layer was put at the interface by hand. The potentials have no explicit long-range electrostatics. PET-MAD's energies favour large dipoles more than r²SCAN's do, so it probably exaggerates differences between layers. The slab's free faces can set its gap. The melt's height is fixed by an assumed volume for each oxide, which the added thickness mostly repeats.", "note": "This is one small glass. Its step scatters from glass to glass by 0.6 to 1.2 V, depending on the layer, so only the mean of many is a prediction. A state's shares are as the DFT code divides it among the atoms, and another division would give other shares.", "zero_of_the_shifts": "The blank only adds HfO₂ to HfO₂, which should shift nothing, yet its vacuum step lies 0.26 ± 0.05 V from that of the stack with no layer, for an unknown cause. So the zero of these shifts is unsure by about that much, and those from the blank were mostly more negative than the measured ones. This layer's mean shift is negative from the blank and positive from the stack with no layer, so the calculation doesn't show which way it moves a threshold.", "threshold_shift_of_all_cells_V": {"mean": -0.254, "standard_error": 0.067, "cells": 128, "mean_from_the_stack_with_no_layer": 0.01}, "r2SCAN": {"vacuum_step_hafnia_less_silica_eV": -1.281, "slab_gap_eV": 4.261, "highest_filled_state_shares": {"O": 0.94, "Si": 0.0, "Hf": 0.03, "Zr": 0.03, "La": 0.0}, "lowest_empty_state_shares": {"O": 0.39, "Si": 0.0, "Hf": 0.59, "Zr": 0.02, "La": 0.0}, "threshold_shift_V": -0.058, "largest_force_left_eV_per_angstrom": 0.118, "dopants": {"La": {"effective_coordination_number": 4.58, "oxygen_bond_angstrom": 2.392, "share_of_its_oxygens_on_Si": 0.85, "share_of_its_oxygens_on_Hf": 0.08}, "Zr": {"effective_coordination_number": 4.98, "oxygen_bond_angstrom": 2.07, "share_of_its_oxygens_on_Si": 0.41, "share_of_its_oxygens_on_Hf": 0.56}}, "Si_O_Si_bridges": 40, "oxygens_on_one_Si": 16, "O_O_bonds": 0}, "structure_from_the_learned_potentials": {"cell_angstrom": [10.5, 10.5, 30.0], "elements": "O Si O O O O Si O O O Si O O O Si O O Si O Si O Si O O O Si O Si Si O Si Si O O O O Si O O O O O Si O O O O O Si Si Si Si O O O O O O O O Si O O Si Si Si O O Si O Si O Hf O O O Hf Hf Hf O O O Hf Hf O O O Hf Hf O O Hf O O O O Hf O O Hf Hf Hf O O O O O O Hf O Hf O O O O O Hf O Hf Hf O Hf O Hf O O O O O O Hf O Hf O O O O O Hf Hf O O O O O O O O O O O O Zr O O O O La O Zr La Zr Zr O O Zr Zr", "tags": "10101111011001011011101010001011110111000010000100101010010000010110110022222221112212211212111112211222112221112121212121212121221122121211121111111111111111111111111", "positions_angstrom": [[6.54, 8.042, 15.148], [9.276, 6.598, 9.141], [2.437, 0.056, 11.472], [2.996, 5.014, 5.424], [0.102, 0.394, 12.591], [10.373, 7.9, 12.695], [6.972, 4.342, 16.453], [8.048, 0.963, 12.23], [1.563, 6.036, 7.155], [8.914, 6.653, 10.724], [1.583, 1.088, 12.484], [9.256, 2.443, 7.709], [2.486, 1.594, 9.149], [6.056, 2.002, 13.359], [8.118, 1.306, 7.598], [9.13, 9.397, 10.98], [9.33, 3.187, 13.945], [5.619, 5.34, 8.695], [2.173, 1.019, 13.954], [3.348, 0.605, 10.184], [5.412, 5.108, 10.27], [3.418, 9.474, 7.678], [9.663, 2.35, 16.523], [8.483, 7.932, 8.623], [7.662, 0.714, 15.025], [4.455, 5.193, 6.127], [5.246, 6.572, 5.765], [1.819, 4.564, 6.492], [5.14, 2.985, 14.339], [4.248, 5.209, 7.785], [9.711, 3.633, 15.482], [0.284, 2.855, 10.496], [1.425, 9.824, 16.613], [6.882, 0.716, 18.501], [0.328, 7.123, 9.088], [1.265, 6.835, 14.527], [7.042, 0.739, 13.552], [9.797, 3.845, 11.316], [0.644, 3.569, 8.996], [4.739, 2.2, 7.841], [10.146, 8.079, 6.714], [4.772, 8.794, 7.103], [9.048, 7.946, 11.717], [6.522, 4.073, 8.176], [7.016, 1.912, 6.564], [3.622, 9.763, 9.281], [6.17, 6.789, 8.223], [4.624, 1.353, 10.749], [5.922, 2.996, 7.085], [5.887, 7.631, 6.85], [9.418, 0.409, 11.493], [8.675, 8.676, 7.197], [1.475, 2.464, 11.573], [8.685, 10.321, 7.246], [9.909, 1.448, 10.333], [0.257, 4.085, 6.389], [2.465, 3.141, 7.013], [7.413, 4.252, 12.25], [2.119, 8.528, 7.532], [7.323, 1.287, 9.012], [10.026, 3.853, 7.842], [3.101, 0.407, 6.945], [5.366, 3.873, 5.825], [10.226, 6.868, 14.014], [0.922, 7.451, 7.594], [6.474, 8.283, 13.536], [5.226, 7.393, 13.004], [9.201, 5.213, 8.243], [8.95, 4.224, 12.688], [9.604, 5.58, 13.287], [3.167, 1.871, 7.693], [7.318, 8.254, 6.36], [9.7, 2.492, 23.046], [8.345, 9.496, 24.507], [3.094, 5.991, 24.516], [8.345, 5.991, 24.508], [9.713, 5.99, 23.039], [7.044, 4.239, 24.145], [9.713, 9.493, 23.038], [9.342, 5.996, 20.868], [4.443, 1.009, 19.139], [6.923, 9.569, 20.377], [1.798, 7.741, 24.146], [7.05, 7.742, 24.138], [4.4, 4.215, 18.818], [8.286, 0.756, 22.556], [5.895, 2.494, 24.574], [0.382, 9.369, 18.12], [8.194, 7.89, 20.489], [3.037, 4.234, 22.565], [9.89, 4.183, 18.966], [1.79, 0.744, 24.153], [3.613, 6.563, 16.212], [3.913, 9.515, 20.761], [7.082, 2.307, 20.59], [9.002, 7.412, 18.672], [5.343, 9.645, 19.004], [0.643, 2.492, 24.576], [5.566, 4.239, 22.761], [5.76, 2.634, 19.155], [2.951, 4.329, 20.28], [4.461, 5.992, 23.044], [0.317, 4.239, 22.763], [5.905, 5.997, 24.566], [8.965, 9.514, 16.992], [9.556, 2.354, 20.933], [3.049, 7.744, 22.562], [5.564, 0.746, 22.762], [4.448, 2.493, 23.053], [0.608, 4.383, 15.679], [2.931, 0.974, 20.432], [4.204, 5.969, 20.829], [5.906, 9.49, 24.568], [6.883, 2.961, 17.346], [5.576, 7.743, 22.75], [9.559, 0.84, 18.629], [7.043, 0.744, 24.145], [6.376, 8.415, 17.669], [4.46, 9.493, 23.046], [1.761, 5.862, 16.407], [3.086, 2.495, 24.534], [2.924, 7.628, 20.449], [8.287, 4.233, 22.557], [8.496, 4.042, 20.461], [0.653, 5.995, 24.57], [0.578, 7.112, 17.331], [3.094, 9.495, 24.518], [1.464, 0.304, 19.24], [0.317, 0.746, 22.762], [3.036, 0.755, 22.567], [5.507, 5.994, 18.985], [6.547, 6.95, 20.275], [1.792, 4.239, 24.152], [8.337, 2.494, 24.525], [1.665, 5.904, 20.693], [0.327, 7.742, 22.753], [6.074, 4.063, 15.145], [8.3, 7.744, 22.552], [8.302, 0.676, 20.364], [0.283, 6.102, 19.179], [1.211, 8.105, 19.551], [0.653, 9.489, 24.569], [4.216, 2.659, 20.938], [6.811, 4.486, 19.532], [1.953, 1.98, 17.099], [1.85, 5.004, 18.318], [4.331, 2.048, 15.348], [4.27, 9.966, 17.166], [6.57, 5.778, 17.16], [4.396, 3.941, 13.245], [8.511, 4.627, 16.016], [9.465, 9.528, 20.902], [8.109, 7.696, 16.766], [3.078, 6.313, 11.96], [6.241, 9.862, 13.249], [9.215, 7.366, 15.149], [4.199, 7.715, 18.834], [2.606, 8.25, 13.017], [1.775, 2.693, 20.082], [4.677, 8.227, 16.228], [6.507, 2.534, 10.664], [2.905, 0.624, 15.886], [8.182, 0.962, 16.948], [3.664, 9.188, 14.79], [7.775, 7.85, 12.696], [0.601, 2.301, 18.433], [4.776, 5.562, 12.182]]}, "structure_after_r2SCAN": {"cell_angstrom": [10.5, 10.5, 30.0], "elements": "O Si O O O O Si O O O Si O O O Si O O Si O Si O Si O O O Si O Si Si O Si Si O O O O Si O O O O O Si O O O O O Si Si Si Si O O O O O O O O Si O O Si Si Si O O Si O Si O Hf O O O Hf Hf Hf O O O Hf Hf O O O Hf Hf O O Hf O O O O Hf O O Hf Hf Hf O O O O O O Hf O Hf O O O O O Hf O Hf Hf O Hf O Hf O O O O O O Hf O Hf O O O O O Hf Hf O O O O O O O O O O O O Zr O O O O La O Zr La Zr Zr O O Zr Zr", "tags": "10101111011001011011101010001011110111000010000100101010010000010110110022222221112212211212111112211222112221112121212121212121221122121211121111111111111111111111111", "positions_angstrom": [[6.574, 8.149, 14.968], [9.276, 6.598, 9.141], [2.387, 0.091, 11.431], [2.996, 5.014, 5.424], [0.054, 0.39, 12.524], [10.44, 7.858, 12.535], [7.162, 4.387, 16.123], [8.027, 0.948, 12.023], [1.563, 6.036, 7.155], [8.875, 6.63, 10.698], [1.517, 1.12, 12.437], [9.256, 2.443, 7.709], [2.486, 1.594, 9.149], [6.075, 2.046, 13.172], [8.118, 1.306, 7.598], [9.185, 9.376, 10.846], [9.341, 3.086, 13.625], [5.619, 5.34, 8.695], [2.145, 1.092, 13.884], [3.344, 0.61, 10.176], [5.425, 5.069, 10.247], [3.418, 9.474, 7.678], [9.814, 2.313, 16.185], [8.483, 7.932, 8.623], [7.687, 0.702, 14.766], [4.455, 5.193, 6.127], [5.246, 6.572, 5.765], [1.819, 4.564, 6.492], [5.167, 2.993, 14.197], [4.248, 5.209, 7.785], [9.847, 3.545, 15.117], [0.228, 2.822, 10.424], [1.471, 9.861, 16.487], [6.986, 0.777, 18.193], [0.328, 7.123, 9.088], [1.391, 6.703, 14.26], [7.018, 0.75, 13.327], [9.574, 3.759, 11.076], [0.644, 3.569, 8.996], [4.739, 2.2, 7.841], [10.146, 8.079, 6.714], [4.772, 8.794, 7.103], [9.079, 7.961, 11.625], [6.522, 4.073, 8.176], [7.016, 1.912, 6.564], [3.622, 9.763, 9.281], [6.17, 6.789, 8.223], [4.616, 1.345, 10.742], [5.922, 2.996, 7.085], [5.887, 7.631, 6.85], [9.426, 0.388, 11.364], [8.675, 8.676, 7.197], [1.368, 2.511, 11.563], [8.685, 10.321, 7.246], [9.978, 1.368, 10.195], [0.257, 4.085, 6.389], [2.465, 3.141, 7.013], [7.329, 4.373, 12.195], [2.119, 8.528, 7.532], [7.323, 1.287, 9.012], [10.026, 3.853, 7.842], [3.101, 0.407, 6.945], [5.366, 3.873, 5.825], [10.34, 6.777, 13.812], [0.922, 7.451, 7.594], [6.467, 8.355, 13.362], [5.256, 7.418, 12.863], [9.201, 5.213, 8.243], [8.889, 4.225, 12.503], [9.691, 5.51, 13.074], [3.167, 1.871, 7.693], [7.318, 8.254, 6.36], [9.896, 2.613, 22.646], [8.541, 9.617, 24.107], [3.29, 6.113, 24.117], [8.541, 6.112, 24.108], [9.909, 6.112, 22.64], [7.24, 4.36, 23.746], [9.909, 9.614, 22.638], [9.505, 6.104, 20.475], [4.561, 1.129, 18.755], [7.098, 9.669, 20.073], [1.994, 7.862, 23.747], [7.246, 7.863, 23.738], [4.561, 4.343, 18.376], [8.482, 0.877, 22.156], [6.091, 2.615, 24.175], [0.387, 9.567, 18.004], [8.376, 7.994, 20.107], [3.233, 4.355, 22.166], [9.914, 4.278, 18.552], [1.986, 0.865, 23.754], [3.792, 6.421, 15.916], [4.101, 9.605, 20.366], [7.239, 2.431, 20.215], [9.249, 7.572, 18.297], [5.494, 9.764, 18.688], [0.839, 2.613, 24.176], [5.762, 4.36, 22.362], [5.877, 2.75, 18.797], [3.141, 4.418, 19.858], [4.657, 6.113, 22.644], [0.513, 4.36, 22.363], [6.101, 6.118, 24.166], [9.021, 9.612, 16.712], [9.724, 2.487, 20.527], [3.245, 7.865, 22.162], [5.76, 0.867, 22.362], [4.644, 2.614, 22.653], [0.791, 4.214, 15.214], [3.086, 1.09, 20.076], [4.382, 6.081, 20.429], [6.102, 9.611, 24.168], [7.08, 3.033, 17.048], [5.772, 7.864, 22.35], [9.67, 0.972, 18.326], [7.239, 0.866, 23.745], [6.435, 8.36, 17.464], [4.656, 9.615, 22.646], [1.967, 5.603, 16.057], [3.282, 2.616, 24.135], [3.055, 7.723, 20.047], [8.483, 4.354, 22.158], [8.594, 4.156, 20.085], [0.849, 6.116, 24.17], [0.814, 6.832, 16.945], [3.29, 9.616, 24.118], [1.534, 0.426, 19.056], [0.513, 0.867, 22.363], [3.232, 0.877, 22.167], [5.68, 6.143, 18.589], [6.717, 7.089, 19.89], [1.988, 4.36, 23.753], [8.533, 2.615, 24.126], [1.863, 5.993, 20.246], [0.523, 7.864, 22.353], [6.129, 4.115, 14.913], [8.496, 7.865, 22.153], [8.423, 0.79, 20.009], [0.442, 6.117, 18.773], [1.332, 8.166, 19.158], [0.849, 9.61, 24.169], [4.429, 2.791, 20.539], [6.889, 4.608, 19.224], [2.073, 2.03, 16.927], [1.909, 4.726, 18.003], [4.441, 2.032, 15.236], [4.387, 10.0, 16.906], [6.84, 5.838, 16.827], [4.313, 3.907, 13.159], [8.682, 4.585, 15.618], [9.664, 9.643, 20.465], [8.193, 7.787, 16.467], [3.179, 6.295, 11.773], [6.162, 9.909, 13.026], [9.345, 7.318, 14.944], [4.224, 7.749, 18.391], [2.647, 8.224, 12.797], [1.937, 2.79, 19.866], [4.681, 8.197, 16.037], [6.474, 2.578, 10.6], [2.95, 0.632, 15.741], [8.293, 1.033, 16.633], [3.623, 9.135, 14.621], [7.823, 7.952, 12.613], [0.725, 2.491, 18.221], [4.845, 5.534, 12.155]]}, "run_times": ["melt and quench of 2 cells with the learned potential PET-MAD, 64 runs (167 atoms): 2,457 to 5,868 s each on 4 vCPUs (AMD EPYC, Intel Xeon).", "r²SCAN relaxation, 128 runs (167 atoms): 83 to 925 s each on 16 vCPUs (AMD EPYC, Intel Xeon).", "HSE06 single point, 4 runs (167 atoms): 431 to 597 s each on 16 vCPUs (AMD EPYC)."]}